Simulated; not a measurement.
{"formula": "RbGeBr2F", "space_group": "P2_1/m", "property": "relaxed structure and formation energy", "method": {"name": "r²SCAN+rVV10", "program": "dft"}, "notes": ["A learned potential took the relaxation's first steps, and DFT finished it. No distortion of lower symmetry was looked for, except any that an order of spins or orbitals brings, so the crystal may be unstable against one.", "The hull is built from a list of measured and predicted phases of these elements, in the same method. Most of those were relaxed by a learned potential and then loosely by DFT, which in a few left the potential's cell as it was.", "The formation energy is relative to bcc Rb, diamond Ge, solid Br₂ and F₂ molecules.", "Our list of phases has no other structure of this formula, so none was compared.", "The gap of a halide in r²SCAN+rVV10 is typically 25 to 35% too narrow, by our tests."], "values": {"formation_energy_eV_per_atom": -1.63, "energy_above_hull_meV_per_atom": 80, "cohesive_energy_eV_per_atom": 3.38, "band_gap_eV": 3.85, "gap_is_direct": false, "least_direct_gap_eV": 3.93, "density_g_per_cm3": 3.39, "volume_Å3_per_atom": 33.03, "magnetic_order": "none", "dimensions_of_bonding": 3, "is_polar": false, "nearest_neighbours_Å": {"Ge–F": 1.8, "Ge–Br": 2.55, "Rb–F": 2.76}, "neighbours": {"Rb": "1 F at 2.76 Å and 6 Br (2 at 3.46, 2 at 3.47 and 2 at 3.50 Å)", "Ge": "1 F at 1.80 Å and 2 Br at 2.55 Å [GeFBr₂ trigonal pyramid]", "Br": "1 Ge at 2.55 Å and 3 Rb (1 at 3.46, 1 at 3.47 and 1 at 3.50 Å)", "F": "1 Ge at 1.80 Å and 1 Rb at 2.76 Å"}, "shortest_distances_of_other_pairs_Å": {"Rb–Ge": 3.84}, "lowest_mixture_of_other_formulas": [{"formula": "RbGeBr3", "space_group": "P2_12_12_1", "share_of_atoms": 0.667, "formation_energy_eV_per_atom": -1.19, "structure_is_by_analogy": true}, {"formula": "Rb2GeF6", "space_group": "P-3m1", "share_of_atoms": 0.3, "formation_energy_eV_per_atom": -3.055, "structure_is_from": "the Materials Project"}, {"formula": "Ge", "share_of_atoms": 0.033}], "energy_above_that_mixture_meV_per_atom": 80}, "structure": {"cell": {"a": 5.444, "b": 8.041, "c": 8.003, "beta": 109.45}, "sites": [["Rb", "2e", 0.1575, 0.25, 0.3136], ["Ge", "2e", 0.5023, 0.25, 0.9335], ["Br", "4f", 0.3509, 0.0166, 0.7056], ["F", "2e", 0.1998, 0.25, 0.9793]], "relaxed_in": "r²SCAN+rVV10", "before_relaxation": {"source": "a calculated one, made by putting other elements into a structure from the Materials Project or the Crystallography Open Database and relaxing it with the learned potential PET-OMat", "space_group": "P2_1/m", "cell": {"a": 5.828, "b": 8.214, "c": 8.135, "beta": 107.94}, "sites": [["Rb", "2e", 0.1644, 0.25, 0.3219], ["Ge", "2e", 0.4764, 0.25, 0.9299], ["Br", "4f", 0.3412, 0.013, 0.7096], ["F", "2e", 0.1937, 0.25, 0.9868]]}}, "notes_on_the_results": {"notes": ["The RbGeBr₃ in the mixture lies 4 meV per atom below a measured form, which is in space group Pna2_1 (COD 1541040).", "No moments survive from a start with parallel spins.", "The band gap is indirect, from a point near k = (0.5, 0.25, 0) to the zone-boundary point k = (0, 0, 0.5). The least direct gap lies at the zone-boundary point k = (0, 0, 0.5). Here k is in the reciprocal axes of the conventional cell."], "on_the_method": {"known_error": "On compounds with a large volume per atom in our tests, it missed measured formation enthalpies by 0.06 eV per atom and volumes by 1.7% on average. Its competing phases and elements may have used any of our builds. Put on one zero, their energies agreed within 0.13 meV per atom in nine of ten, but about one magnetic run in fifty ended in another state."}}, "run_times": {"relaxation_and_ground_state": ["The learned potential PET-MAD, first guess at the structure, which DFT may not use (10 atoms): 15 s on 4 vCPUs (Intel Xeon).", "r²SCAN+rVV10 single point (10 atoms, 24 k-points, spin-polarised): 17 s on 4 vCPUs (Intel Xeon).", "r²SCAN+rVV10 single point (10 atoms, 120 k-points): 6 s on 16 vCPUs (Intel Xeon).", "r²SCAN+rVV10 relaxation (10 atoms, 24 k-points, 8 steps): 16 s on 16 vCPUs (Intel Xeon).", "r²SCAN+rVV10 single point with band energies (10 atoms, 24 k-points, bands at 77 k-points): 11 s on 16 vCPUs (Intel Xeon).", "r²SCAN+rVV10 single point with band energies, 2 runs (10 atoms, 24 k-points): 12 s (bands at 10 k-points) and 14 s (bands at 25 k-points) on 4 vCPUs (Intel Xeon).", "Together these used 13 vCPU-minutes."]}}